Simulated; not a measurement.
{"material": "amorphous SiO₂/largely crystalline HfO₂ with an oxide layer of 75% Pm and 25% Lu", "family": "dipole layers between amorphous silica and largely crystalline hafnia", "design": {"dopant": "Pm", "codopant": "Lu", "share": 25}, "added_cations_1e14_per_cm2": {"Lu": 1.81, "Pm": 5.44}, "method": "Learned potentials made this structure. NEP89 quenched the two films, and PET-MAD relaxed them, and then, with every mass set to 25 u, melted the middle of the stack at 5000 K, held it at 3200 K for 4.5 ps, cooled it to 1400 K in 9 ps and then to 100 K, and relaxed it. r²SCAN in our DFT code at 500 eV (PAW, Γ point, dipole correction) then relaxed it for up to 12 steps, towards 0.12 eV/Å. Atoms tagged 0 stayed where the potentials put them, and those tagged 2 moved as one body. The undoped stacks' and crystalline oxides' values were calculated beforehand in our DFT code, with the same PAW files. A threshold shift is the vacuum step of a blank, which is the same stack with a layer of HfO₂, less this stack's. The learned potential is poor for open 4f shells, so it melted La in place of Pm, and only the DFT relaxation tells the two apart. There Pm is trivalent, with its 4f electrons held in the core, so their levels are left out of the gap.", "check_against_measurements": "This method missed its check: for six elements, differences between mean shifts were 0.32 V off, where 0.25 was allowed and predicting no change gives 0.44. That supports a large change's direction, and not its size. The other quantities are unchecked. No measured shift was compared for Lu. No measured shift was compared for Pm.", "limits": "There is no silicon channel, gate metal or fixed charge, and the layer was put at the interface by hand. The potentials have no explicit long-range electrostatics. PET-MAD's energies favour large dipoles more than r²SCAN's do, so it probably exaggerates differences between layers. The slab's free faces can set its gap. The melt's height is fixed by an assumed volume for each oxide, which the added thickness mostly repeats.", "note": "This is one small glass. Its step scatters from glass to glass by 0.6 to 1.2 V, depending on the layer, so only the mean of many is a prediction. A state's shares are as our DFT code divides it among the atoms, and another division would give other shares.", "caution": "Some of these results are doubtful; see the notes after them.", "zero_of_the_shifts": "The blank only adds HfO₂ to HfO₂, which should shift nothing, yet its vacuum step lies 0.26 ± 0.05 V from that of the stack with no layer, for an unknown cause. So the zero of these shifts is unsure by about that much, and those from the blank were mostly more negative than the measured ones.", "threshold_shift_of_all_cells_V": {"mean": -0.465, "standard_error": 0.071, "cells": 128, "mean_from_the_stack_with_no_layer": -0.201}, "r2SCAN": {"vacuum_step_hafnia_less_silica_eV": -1.341, "slab_gap_eV": 4.216, "highest_filled_state_shares": {"O": 0.95, "Si": 0.03, "Hf": 0.0, "Lu": 0.0, "Pm": 0.02}, "lowest_empty_state_shares": {"O": 0.39, "Si": 0.0, "Hf": 0.61, "Lu": 0.0, "Pm": 0.0}, "threshold_shift_V": 0.375, "largest_force_left_eV_per_angstrom": 0.967, "dopants": {"Lu": {"effective_coordination_number": 5.14, "oxygen_bond_angstrom": 2.183, "share_of_its_oxygens_on_Si": 0.27, "share_of_its_oxygens_on_Hf": 1.0}, "Pm": {"effective_coordination_number": 5.67, "oxygen_bond_angstrom": 2.362, "share_of_its_oxygens_on_Si": 0.58, "share_of_its_oxygens_on_Hf": 0.5}}, "Si_O_Si_bridges": 38, "oxygens_on_one_Si": 20, "O_O_bonds": 0}, "HSE06_on_that_structure": {"vacuum_step_hafnia_less_silica_eV": -1.459, "slab_gap_eV": 5.291}, "structure_from_the_learned_potentials": {"cell_angstrom": [10.5, 10.5, 29.0], "elements": "O Si Si Si O O O Si O O O O O O O Si O O Si Si O O Si O O Si O O Si O Si O Si O Si O O O Si O O O O O Si Si O O O Si O O O O Si O O Si O O O O O Si O Si O Si Si Si O O O O Hf O O O Hf Hf O Hf O Hf Hf O O Hf O O O O Hf O O O O Hf Hf O O O Hf O O Hf O O O O Hf O Hf Hf O O Hf Hf Hf O O O O O O O O O Hf O O Hf Hf Hf Hf O O O O Hf O O O O O Lu O O O O Pm O O O Pm Pm O Pm O Lu Pm O Pm O", "tags": "00010101100101010011101101110001011110000001000010010101011110101100010112121211111222221212111212222222112122211212121121221211112122121122211111111111111111111111", "positions_angstrom": [[7.743, 0.365, 5.427], [9.655, 6.299, 8.046], [7.18, 1.645, 6.302], [8.182, 5.599, 10.672], [1.966, 5.513, 5.629], [2.689, 3.964, 9.549], [10.245, 7.582, 7.261], [1.773, 8.93, 10.029], [0.349, 9.872, 10.165], [6.762, 8.245, 5.232], [7.498, 1.3, 7.88], [6.925, 4.065, 16.65], [8.402, 5.485, 7.395], [5.574, 8.278, 11.251], [0.429, 5.288, 7.967], [6.908, 1.285, 13.123], [3.124, 0.401, 6.653], [3.268, 7.054, 7.391], [5.329, 6.7, 10.849], [2.013, 0.095, 12.327], [8.348, 3.995, 10.631], [9.973, 4.476, 5.675], [5.599, 5.049, 16.546], [6.95, 8.164, 16.002], [5.882, 6.712, 7.22], [0.187, 6.82, 14.514], [7.778, 8.96, 12.326], [7.214, 9.989, 9.962], [1.796, 0.036, 7.523], [5.55, 1.588, 6.102], [4.544, 6.226, 7.978], [1.357, 7.427, 10.311], [3.195, 3.532, 8.07], [9.199, 6.45, 9.629], [9.14, 2.801, 11.428], [8.428, 9.156, 18.807], [9.802, 1.906, 10.231], [1.057, 1.199, 8.418], [6.973, 10.341, 8.429], [4.412, 6.795, 5.093], [4.245, 4.676, 7.595], [9.366, 8.758, 5.241], [4.045, 2.17, 8.178], [3.058, 0.585, 13.491], [7.913, 9.271, 5.821], [8.308, 4.665, 5.998], [7.144, 5.593, 5.194], [2.264, 9.379, 8.569], [1.638, 1.299, 11.251], [2.872, 6.86, 5.813], [5.365, 10.351, 8.071], [4.364, 6.599, 9.547], [7.734, 9.245, 7.47], [2.659, 9.462, 11.316], [6.051, 6.814, 5.608], [8.175, 1.754, 12.216], [7.751, 3.126, 5.972], [6.604, 9.539, 11.406], [5.96, 0.366, 12.129], [0.704, 10.01, 13.109], [10.275, 5.306, 14.982], [1.903, 3.441, 7.058], [0.938, 0.59, 20.178], [0.908, 4.65, 6.535], [9.874, 2.096, 15.019], [3.455, 0.071, 15.046], [0.64, 10.018, 6.552], [0.274, 8.526, 6.061], [4.538, 0.976, 7.22], [0.605, 1.022, 9.992], [1.712, 7.989, 5.423], [4.612, 5.944, 12.053], [3.523, 7.442, 19.653], [2.201, 5.827, 22.086], [2.284, 3.773, 17.684], [10.174, 2.332, 21.879], [6.092, 4.209, 20.256], [2.202, 9.328, 22.089], [4.608, 2.384, 19.737], [4.707, 5.896, 19.855], [4.117, 4.407, 16.653], [10.256, 5.623, 19.695], [0.999, 7.709, 15.614], [3.668, 9.326, 23.486], [6.332, 0.583, 22.384], [7.447, 2.335, 22.087], [4.919, 5.833, 21.902], [6.332, 7.581, 22.385], [0.902, 4.01, 20.283], [4.962, 0.58, 23.859], [4.326, 9.192, 15.114], [7.778, 4.083, 23.903], [7.47, 4.078, 18.726], [3.611, 4.252, 19.412], [0.447, 7.582, 20.01], [7.444, 9.333, 22.089], [5.911, 9.614, 18.061], [3.667, 2.326, 23.486], [8.924, 2.332, 23.467], [10.216, 7.582, 23.834], [7.776, 0.584, 23.902], [10.173, 5.831, 21.879], [3.666, 5.827, 23.484], [4.919, 9.332, 21.903], [8.649, 2.486, 18.139], [10.095, 9.493, 19.764], [2.519, 7.576, 23.902], [0.913, 2.301, 18.154], [2.52, 4.077, 23.902], [4.963, 7.578, 23.859], [1.088, 0.577, 22.367], [2.1, 0.143, 15.946], [6.074, 9.955, 15.968], [1.087, 4.077, 22.364], [3.551, 0.609, 20.028], [2.519, 0.576, 23.907], [10.114, 2.396, 19.729], [8.924, 5.83, 23.467], [0.548, 3.619, 14.28], [9.362, 7.802, 14.287], [10.218, 4.078, 23.835], [6.08, 7.597, 20.129], [10.215, 0.581, 23.835], [4.963, 4.08, 23.86], [1.103, 5.453, 18.124], [4.92, 2.333, 21.903], [6.063, 0.44, 20.293], [8.544, 5.957, 18.551], [4.635, 9.348, 19.713], [3.318, 9.464, 18.14], [2.202, 2.325, 22.088], [2.174, 0.59, 18.427], [1.087, 7.578, 22.364], [8.923, 9.331, 23.467], [7.425, 0.641, 18.772], [7.446, 5.832, 22.087], [8.934, 0.74, 20.079], [8.919, 4.036, 20.112], [7.777, 7.581, 23.901], [6.332, 4.082, 22.385], [10.172, 9.331, 21.879], [2.293, 3.915, 13.201], [0.578, 9.674, 17.98], [1.948, 3.373, 15.756], [3.455, 2.11, 18.04], [7.195, 7.637, 18.153], [4.629, 1.111, 15.534], [10.212, 3.459, 12.414], [5.669, 5.661, 15.073], [5.777, 5.87, 17.988], [10.398, 10.075, 15.348], [0.893, 6.695, 13.052], [8.461, 6.204, 12.135], [6.682, 6.02, 10.261], [7.046, 7.119, 13.877], [2.33, 5.337, 11.271], [7.697, 0.49, 16.773], [4.078, 3.346, 14.444], [6.388, 2.619, 13.893], [7.907, 2.303, 15.733], [1.96, 7.678, 17.714], [6.183, 2.321, 18.554], [9.948, 8.127, 11.842], [7.296, 0.332, 14.402]]}, "structure_after_r2SCAN": {"cell_angstrom": [10.5, 10.5, 29.0], "elements": "O Si Si Si O O O Si O O O O O O O Si O O Si Si O O Si O O Si O O Si O Si O Si O Si O O O Si O O O O O Si Si O O O Si O O O O Si O O Si O O O O O Si O Si O Si Si Si O O O O Hf O O O Hf Hf O Hf O Hf Hf O O Hf O O O O Hf O O O O Hf Hf O O O Hf O O Hf O O O O Hf O Hf Hf O O Hf Hf Hf O O O O O O O O O Hf O O Hf Hf Hf Hf O O O O Hf O O O O O Lu O O O O Pm O O O Pm Pm O Pm O Lu Pm O Pm O", "tags": "00010101100101010011101101110001011110000001000010010101011110101100010112121211111222221212111212222222112122211212121121221211112122121122211111111111111111111111", "positions_angstrom": [[7.743, 0.365, 5.427], [9.655, 6.299, 8.046], [7.18, 1.645, 6.302], [8.317, 5.696, 10.669], [1.966, 5.513, 5.629], [2.664, 3.993, 9.509], [10.245, 7.582, 7.261], [1.77, 8.941, 10.004], [0.372, 9.902, 10.192], [6.762, 8.245, 5.232], [7.498, 1.3, 7.88], [7.482, 4.128, 16.185], [8.402, 5.485, 7.395], [5.652, 8.167, 11.364], [0.429, 5.288, 7.967], [6.645, 1.566, 12.748], [3.124, 0.401, 6.653], [3.268, 7.054, 7.391], [5.332, 6.624, 10.942], [2.189, 0.087, 12.247], [8.567, 4.138, 10.427], [9.973, 4.476, 5.675], [6.105, 5.024, 16.156], [7.279, 8.331, 15.67], [5.882, 6.712, 7.22], [0.521, 6.858, 14.389], [7.904, 8.966, 12.308], [7.231, 9.888, 9.935], [1.796, 0.036, 7.523], [5.55, 1.588, 6.102], [4.544, 6.226, 7.978], [1.287, 7.456, 10.232], [3.195, 3.532, 8.07], [9.143, 6.621, 9.562], [9.119, 2.884, 11.311], [8.901, 9.168, 18.515], [9.892, 1.957, 10.225], [1.057, 1.199, 8.418], [6.973, 10.341, 8.429], [4.412, 6.795, 5.093], [4.245, 4.676, 7.595], [9.366, 8.758, 5.241], [4.045, 2.17, 8.178], [3.285, 0.614, 13.311], [7.913, 9.271, 5.821], [8.308, 4.665, 5.998], [7.144, 5.593, 5.194], [2.264, 9.379, 8.569], [1.754, 1.291, 11.201], [2.872, 6.86, 5.813], [5.365, 10.351, 8.071], [4.443, 6.567, 9.568], [7.734, 9.245, 7.47], [2.748, 9.421, 11.219], [6.051, 6.814, 5.608], [7.937, 1.938, 11.848], [7.751, 3.126, 5.972], [6.666, 9.463, 11.402], [5.942, 0.241, 12.056], [0.902, 9.984, 13.046], [10.568, 5.345, 14.823], [1.903, 3.441, 7.058], [1.472, 0.638, 19.782], [0.908, 4.65, 6.535], [10.483, 1.962, 14.88], [3.832, 0.193, 14.812], [0.64, 10.018, 6.552], [0.274, 8.526, 6.061], [4.538, 0.976, 7.22], [0.669, 1.052, 10.0], [1.712, 7.989, 5.423], [4.47, 5.843, 12.05], [4.049, 7.448, 19.254], [2.761, 5.877, 21.685], [2.828, 3.832, 17.304], [10.734, 2.382, 21.478], [6.674, 4.24, 19.852], [2.762, 9.378, 21.688], [5.181, 2.403, 19.327], [5.245, 5.924, 19.456], [4.629, 4.413, 16.298], [10.801, 5.678, 19.289], [1.397, 7.714, 15.464], [4.227, 9.376, 23.085], [6.892, 0.633, 21.983], [8.007, 2.384, 21.686], [5.479, 5.882, 21.501], [6.892, 7.631, 21.984], [1.439, 4.056, 19.892], [5.522, 0.63, 23.458], [4.732, 9.305, 14.813], [8.338, 4.133, 23.502], [8.015, 4.176, 18.313], [4.18, 4.286, 19.064], [0.999, 7.639, 19.602], [8.004, 9.383, 21.688], [6.394, 9.769, 17.706], [4.227, 2.376, 23.085], [9.484, 2.381, 23.066], [10.776, 7.632, 23.433], [8.336, 0.634, 23.501], [10.733, 5.88, 21.478], [4.226, 5.876, 23.083], [5.479, 9.382, 21.502], [9.186, 2.542, 17.733], [10.59, 9.55, 19.404], [3.079, 7.626, 23.502], [1.44, 2.359, 17.754], [3.079, 4.126, 23.501], [5.523, 7.628, 23.458], [1.648, 0.626, 21.966], [2.514, 0.214, 15.785], [6.403, 10.196, 15.633], [1.647, 4.126, 21.963], [4.097, 0.641, 19.638], [3.079, 0.626, 23.506], [10.669, 2.449, 19.327], [9.484, 5.88, 23.066], [0.831, 3.658, 14.052], [9.709, 7.88, 14.231], [10.778, 4.128, 23.434], [6.601, 7.651, 19.715], [10.775, 0.631, 23.434], [5.523, 4.13, 23.46], [1.692, 5.531, 17.788], [5.48, 2.383, 21.502], [6.613, 0.528, 19.906], [9.084, 6.04, 18.135], [5.148, 9.398, 19.334], [3.807, 9.463, 17.799], [2.762, 2.375, 21.688], [2.706, 0.634, 18.0], [1.647, 7.627, 21.964], [9.483, 9.381, 23.066], [7.968, 0.672, 18.369], [8.006, 5.882, 21.686], [9.464, 0.808, 19.677], [9.462, 4.092, 19.681], [8.337, 7.631, 23.5], [6.892, 4.132, 21.984], [10.732, 9.381, 21.478], [2.295, 4.031, 12.758], [1.033, 9.697, 17.629], [2.39, 3.641, 15.376], [3.967, 2.167, 17.703], [7.668, 7.714, 17.728], [4.982, 1.19, 15.372], [10.029, 3.44, 12.5], [6.03, 5.703, 14.698], [6.344, 5.853, 17.592], [10.836, 10.072, 15.303], [1.146, 6.79, 12.893], [8.8, 6.261, 12.082], [6.723, 5.925, 10.555], [7.48, 7.211, 13.764], [2.317, 5.496, 11.06], [8.414, 0.348, 16.366], [4.26, 4.151, 13.851], [5.638, 2.809, 12.836], [8.567, 2.276, 15.561], [2.369, 7.755, 17.505], [6.731, 2.358, 18.08], [10.132, 8.224, 11.863], [7.295, 1.047, 14.191]]}, "notes_on_the_results": {"known_limit": "Where our DFT code holds a lanthanide's 4f shell in the core, it uses pslibrary's PAW files with an added f projector. That projector was set by agreement with VASP, so a repeat in VASP isn't wholly independent. "}, "run_times": ["melt and quench of 2 cells with the learned potential PET-MAD, 64 runs (164 atoms): 3,929 to 6,379 s each on 4 vCPUs (AMD EPYC).", "r²SCAN relaxation in our DFT code, 128 runs (164 atoms): 197 to 1,053 s each on 16 vCPUs (AMD EPYC, Intel Xeon).", "HSE06 single point in our DFT code, 4 runs (164 atoms): 778 to 956 s each on 16 vCPUs (AMD EPYC, Intel Xeon)."]}